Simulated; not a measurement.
{"formula": "Sr5La3Mn4W4O24", "space_group": "P1", "property": "electric field gradients and quadrupole couplings", "method": {"name": "r²SCAN+U (U = 1.7 eV on Mn and 3 eV on W)", "program": "dft", "known_error": "In our tests on 74 crystals, none a known magnet or with a U, 83 quadrupole couplings lay typically 10% from the measured ones, but small ones can be far off, and in four salts with nearly degenerate d orbitals Fe's Mössbauer splittings were mostly 1.6 to 3 times too large."}, "notes": ["The gradients are for atoms at rest. Vzz is the tensor's principal value of largest size. A coupling is the size of eQVzz/h, for the isotope's tabulated quadrupole moment Q (Stone, IAEA, INDC(NDS)-0833, 2021). A site's number counts its element's sites in the structure's order.", "Spin–orbit coupling is left out, which can move the gradients at and beside W. In our tests it moved some heavy elements' by next to nothing, and Bi's in Bi₂Se₃ by over half.", "We haven't compared a gradient at W1, W2, W3 and W4 with measurement, so the known error doesn't cover it.", "The gradients are those of the magnetic state, whose order, uneven filling of the orbitals or slight distortion can give a site a gradient or an asymmetry that the structure's symmetry forbids. Where it makes a site's atoms differ, the largest is given. An NQR line leaves out the hyperfine field of that order, which would split it.", "The remaining notes are on the crystal's structure and ground state.", "The gap in r²SCAN+U may be too narrow, but a U on Mo or W can also open a gap in a crystal that is really a metal.", "The magnetic orders were compared without spin–orbit coupling, which is strong on W, and can change which is lowest.", "r²SCAN+U can choose the wrong magnetic order, or give one to a crystal that really has none."], "caution": "Some of these results are doubtful; see the notes after them.", "structure": {"cell": {"a": 8.072, "b": 8.109, "c": 9.86, "alpha": 114.73, "beta": 114.41, "gamma": 89.3}, "sites": [["Sr", "1a", 0, 0, 0], ["Sr", "1a", 0.0115, 0.5012, 0.9958], ["Sr", "1a", 0.2136, 0.7222, 0.499], ["Sr", "1a", 0.5019, 0.504, 0.9933], ["Sr", "1a", 0.7135, 0.2167, 0.4977], ["La", "1a", 0.2207, 0.2074, 0.5009], ["La", "1a", 0.5213, 0.9946, 0.0008], ["La", "1a", 0.7276, 0.7129, 0.5033], ["Mn", "1a", 0.1127, 0.1093, 0.7524], ["Mn", "1a", 0.3641, 0.8571, 0.2491], ["Mn", "1a", 0.6109, 0.6034, 0.7459], ["Mn", "1a", 0.8632, 0.3612, 0.2464], ["W", "1a", 0.1136, 0.6087, 0.7485], ["W", "1a", 0.3599, 0.3587, 0.2465], ["W", "1a", 0.6148, 0.1074, 0.7488], ["W", "1a", 0.862, 0.8576, 0.2485], ["O", "1a", 0.0492, 0.4588, 0.5125], ["O", "1a", 0.0485, 0.8295, 0.7058], ["O", "1a", 0.1096, 0.3735, 0.206], ["O", "1a", 0.1278, 0.8514, 0.2915], ["O", "1a", 0.1683, 0.3787, 0.7746], ["O", "1a", 0.1893, 0.7527, 0.9811], ["O", "1a", 0.2807, 0.1835, 0.0136], ["O", "1a", 0.3572, 0.0541, 0.7015], ["O", "1a", 0.3771, 0.5642, 0.2017], ["O", "1a", 0.3421, 0.1511, 0.2934], ["O", "1a", 0.378, 0.6782, 0.7943], ["O", "1a", 0.4524, 0.5255, 0.4793], ["O", "1a", 0.546, 0.9479, 0.5048], ["O", "1a", 0.5452, 0.3247, 0.6988], ["O", "1a", 0.5988, 0.8817, 0.2067], ["O", "1a", 0.6144, 0.3433, 0.2878], ["O", "1a", 0.6649, 0.8871, 0.7908], ["O", "1a", 0.6786, 0.2508, 0.9906], ["O", "1a", 0.7778, 0.7003, 0.017], ["O", "1a", 0.8483, 0.5535, 0.6988], ["O", "1a", 0.8797, 0.083, 0.2137], ["O", "1a", 0.8403, 0.6411, 0.296], ["O", "1a", 0.8642, 0.1666, 0.7914], ["O", "1a", 0.9531, 0.0184, 0.4849]], "relaxed_in": "r²SCAN+U (U = 1.7 eV on Mn and 3 eV on W)", "starting_structure": "a calculated one from the Materials Project"}, "values": {"sites": {"Sr1": {"Vzz_1e21_V_per_m2": -4.95, "asymmetry": 0.8, "isotope": "87Sr", "quadrupole_coupling_size_MHz": 36.5, "highest_NQR_line_MHz": 5.76}, "Sr2": {"Vzz_1e21_V_per_m2": -4.41, "asymmetry": 0.25, "isotope": "87Sr", "quadrupole_coupling_size_MHz": 32.5, "highest_NQR_line_MHz": 5.39}, "Sr3": {"Vzz_1e21_V_per_m2": -4.44, "asymmetry": 0.32, "isotope": "87Sr", "quadrupole_coupling_size_MHz": 32.7, "highest_NQR_line_MHz": 5.41}, "Sr4": {"Vzz_1e21_V_per_m2": -3.29, "asymmetry": 0.66, "isotope": "87Sr", "quadrupole_coupling_size_MHz": 24.3, "highest_NQR_line_MHz": 3.9}, "Sr5": {"Vzz_1e21_V_per_m2": -4.84, "asymmetry": 0.41, "isotope": "87Sr", "quadrupole_coupling_size_MHz": 35.7, "highest_NQR_line_MHz": 5.87}, "La1": {"Vzz_1e21_V_per_m2": 8.04, "asymmetry": 0.88, "isotope": "139La", "quadrupole_coupling_size_MHz": 40.0, "highest_NQR_line_MHz": 7.86}, "La2": {"Vzz_1e21_V_per_m2": -10.7, "asymmetry": 0.48, "isotope": "139La", "quadrupole_coupling_size_MHz": 53.1, "highest_NQR_line_MHz": 11.1}, "La3": {"Vzz_1e21_V_per_m2": -10.9, "asymmetry": 0.6, "isotope": "139La", "quadrupole_coupling_size_MHz": 54.1, "highest_NQR_line_MHz": 11.2}, "Mn1": {"Vzz_1e21_V_per_m2": -2.42, "asymmetry": 0.63, "Vzz_axis": "towards a neighbouring O", "isotope": "55Mn", "quadrupole_coupling_size_MHz": 19.3, "highest_NQR_line_MHz": 5.43}, "Mn2": {"Vzz_1e21_V_per_m2": 3.78, "asymmetry": 0.48, "Vzz_axis": "towards a neighbouring O", "isotope": "55Mn", "quadrupole_coupling_size_MHz": 30.1, "highest_NQR_line_MHz": 8.69}, "Mn3": {"Vzz_1e21_V_per_m2": 2.46, "asymmetry": 0.19, "Vzz_axis": "towards a neighbouring O", "isotope": "55Mn", "quadrupole_coupling_size_MHz": 19.6, "highest_NQR_line_MHz": 5.85}, "Mn4": {"Vzz_1e21_V_per_m2": 2.74, "asymmetry": 0.22, "Vzz_axis": "towards a neighbouring O", "isotope": "55Mn", "quadrupole_coupling_size_MHz": 21.9, "highest_NQR_line_MHz": 6.49}, "W1": {"Vzz_1e21_V_per_m2": 14.8, "asymmetry": 0.66}, "W2": {"Vzz_1e21_V_per_m2": -4.3, "asymmetry": 0.94}, "W3": {"Vzz_1e21_V_per_m2": 9.55, "asymmetry": 0.75}, "W4": {"Vzz_1e21_V_per_m2": 8.2, "asymmetry": 0.62}, "O1": {"Vzz_1e21_V_per_m2": 1.65, "asymmetry": 0.55, "isotope": "17O", "quadrupole_coupling_size_MHz": 1.02, "highest_NQR_line_MHz": 0.29}, "O2": {"Vzz_1e21_V_per_m2": 3.54, "asymmetry": 0.65, "isotope": "17O", "quadrupole_coupling_size_MHz": 2.19, "highest_NQR_line_MHz": 0.613}, "O3": {"Vzz_1e21_V_per_m2": 1.53, "asymmetry": 0.85, "isotope": "17O", "quadrupole_coupling_size_MHz": 0.947, "highest_NQR_line_MHz": 0.257}, "O4": {"Vzz_1e21_V_per_m2": -3.56, "asymmetry": 0.98, "isotope": "17O", "quadrupole_coupling_size_MHz": 2.2, "highest_NQR_line_MHz": 0.584}, "O5": {"Vzz_1e21_V_per_m2": 3.58, "asymmetry": 0.86, "isotope": "17O", "quadrupole_coupling_size_MHz": 2.21, "highest_NQR_line_MHz": 0.599}, "O6": {"Vzz_1e21_V_per_m2": 1.11, "asymmetry": 0.99, "isotope": "17O", "quadrupole_coupling_size_MHz": 0.688, "highest_NQR_line_MHz": 0.182}, "O7": {"Vzz_1e21_V_per_m2": 2.29, "asymmetry": 0.27, "isotope": "17O", "quadrupole_coupling_size_MHz": 1.41, "highest_NQR_line_MHz": 0.419}, "O8": {"Vzz_1e21_V_per_m2": -2.25, "asymmetry": 0.22, "isotope": "17O", "quadrupole_coupling_size_MHz": 1.39, "highest_NQR_line_MHz": 0.414}, "O9": {"Vzz_1e21_V_per_m2": -1.99, "asymmetry": 0.76, "isotope": "17O", "quadrupole_coupling_size_MHz": 1.23, "highest_NQR_line_MHz": 0.339}, "O10": {"Vzz_1e21_V_per_m2": 1.97, "asymmetry": 0.1, "isotope": "17O", "quadrupole_coupling_size_MHz": 1.22, "highest_NQR_line_MHz": 0.366}, "O11": {"Vzz_1e21_V_per_m2": 3.39, "asymmetry": 0.35, "isotope": "17O", "quadrupole_coupling_size_MHz": 2.1, "highest_NQR_line_MHz": 0.614}, "O12": {"Vzz_1e21_V_per_m2": -1.87, "asymmetry": 0.94, "isotope": "17O", "quadrupole_coupling_size_MHz": 1.16, "highest_NQR_line_MHz": 0.31}, "O13": {"Vzz_1e21_V_per_m2": 3.31, "asymmetry": 0.47, "isotope": "17O", "quadrupole_coupling_size_MHz": 2.05, "highest_NQR_line_MHz": 0.592}, "O14": {"Vzz_1e21_V_per_m2": 3.49, "asymmetry": 0.45, "isotope": "17O", "quadrupole_coupling_size_MHz": 2.16, "highest_NQR_line_MHz": 0.624}, "O15": {"Vzz_1e21_V_per_m2": 3.37, "asymmetry": 0.61, "isotope": "17O", "quadrupole_coupling_size_MHz": 2.08, "highest_NQR_line_MHz": 0.588}, "O16": {"Vzz_1e21_V_per_m2": -2.21, "asymmetry": 0.35, "isotope": "17O", "quadrupole_coupling_size_MHz": 1.37, "highest_NQR_line_MHz": 0.402}, "O17": {"Vzz_1e21_V_per_m2": 3.09, "asymmetry": 0.81, "isotope": "17O", "quadrupole_coupling_size_MHz": 1.91, "highest_NQR_line_MHz": 0.522}, "O18": {"Vzz_1e21_V_per_m2": 3.55, "asymmetry": 0.76, "isotope": "17O", "quadrupole_coupling_size_MHz": 2.2, "highest_NQR_line_MHz": 0.605}, "O19": {"Vzz_1e21_V_per_m2": 0.97, "asymmetry": 0.57, "isotope": "17O", "quadrupole_coupling_size_MHz": 0.598, "highest_NQR_line_MHz": 0.17}, "O20": {"Vzz_1e21_V_per_m2": 3.37, "asymmetry": 0.64, "isotope": "17O", "quadrupole_coupling_size_MHz": 2.09, "highest_NQR_line_MHz": 0.586}, "O21": {"Vzz_1e21_V_per_m2": 3.36, "asymmetry": 0.88, "isotope": "17O", "quadrupole_coupling_size_MHz": 2.08, "highest_NQR_line_MHz": 0.562}, "O22": {"Vzz_1e21_V_per_m2": 3.5, "asymmetry": 0.38, "isotope": "17O", "quadrupole_coupling_size_MHz": 2.17, "highest_NQR_line_MHz": 0.634}, "O23": {"Vzz_1e21_V_per_m2": 1.3, "asymmetry": 0.67, "isotope": "17O", "quadrupole_coupling_size_MHz": 0.805, "highest_NQR_line_MHz": 0.225}, "O24": {"Vzz_1e21_V_per_m2": -1.66, "asymmetry": 0.36, "isotope": "17O", "quadrupole_coupling_size_MHz": 1.03, "highest_NQR_line_MHz": 0.302}}}, "ground_state": {"method": "r²SCAN+U", "program": "dft", "energy_above_hull_meV_per_atom": 17, "magnetic_order": "ferrimagnetic", "kind_of_order_is_decided_in_this_method": false}, "notes_on_the_results": {"notes": ["By Löwdin's projections, Mn2's d orbitals hold 5.23 electrons, and dxy + dx²−y² − (dxz + dyz)/2 − dz² is +0.02, with z along the axis of Vzz; Mn3's d orbitals hold 5.24 electrons, and dxy + dx²−y² − (dxz + dyz)/2 − dz² is +0.02, with z along the axis of Vzz; Mn4's d orbitals hold 5.23 electrons, and dxy + dx²−y² − (dxz + dyz)/2 − dz² is +0.02, with z along the axis of Vzz. These counts move charge from anions to cations, so they compare only between sites with like neighbours, and to about 0.03 electron. A positive imbalance makes Vzz more positive, but uneven p orbitals, which aren't counted, often outweigh it.", "Where the asymmetry is near 1, Vzz's sign and axis say little.", "The remaining notes are on the crystal's structure and ground state.", "The lowest calculated mixture of competing phases rests on the fitted energy of W, with which that metal's compounds are usually off by 0.1 eV for each of its atoms, and seldom by over 0.3. Alloys and other metal-rich compounds of W are left out in r²SCAN+U, and one of them might lower the mixture.", "The magnetic order is undecided, since the lowest states are too close to rank with confidence.", "The gap depends on the order: in r²SCAN+U and on the same k-points, another state, with opposed spins and no net moment, has a gap that is 0.15 eV wider.", "The electrons with a U may settle in several states, and this is the lowest that a search found in this cell."]}, "run_times": {"this_property": ["r²SCAN+U single point with electric field gradients (40 atoms, 96 k-points, spin-polarised): 5.2 min on 16 vCPUs (AMD EPYC).", "r²SCAN+U single point (40 atoms, 96 k-points, spin-polarised): 6.4 min on 16 vCPUs (AMD EPYC).", "Together these used 3.1 vCPU-hours."]}}